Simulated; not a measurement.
{"formula": "Sc5Ge2Se2", "space_group": "Cmce", "property": "relaxed structure and formation energy", "method": {"name": "r²SCAN", "program": "dft", "known_error": "On compounds other than oxides and halides in our tests, it missed measured formation enthalpies by 0.06 eV per atom and volumes by 1.6% on average. Its competing phases and elements may have used any of our builds. Put on one zero, their energies agreed within 0.13 meV per atom in nine of ten, but about one magnetic run in fifty ended in another state."}, "notes": ["A learned potential took the relaxation's first steps, and DFT finished it. No distortion of lower symmetry was looked for, except any that an order of spins or orbitals brings, so the crystal may be unstable against one.", "The hull is built from a list of measured and predicted phases of these elements, in the same method. Most of those were relaxed by a learned potential and then loosely by DFT, which in a few left the potential's cell as it was.", "In our tests the cohesive energies of 22 transition metals missed by 0.4 eV per atom on average, and a compound carries its elements' errors in proportion.", "The states at the Fermi level are averaged over about 0.1 eV.", "A label such as Sc1 counts that element's sites, in the structure's order.", "The formation energy is relative to hcp Sc (ferromagnetic in r²SCAN, unlike the real metal; the moments lower that metal by about 40 meV per Sc atom), diamond Ge and trigonal Se.", "Our list of phases has no other structure of this formula, so none was compared."], "caution": "Some of these results are doubtful; see the notes after them.", "structure": {"cell": {"a": 13.629, "b": 7.232, "c": 7.224}, "sites": [["Sc", "4a", 0, 0, 0], ["Sc", "16g", 0.133, 0.1638, 0.3361], ["Ge", "8f", 0, 0.1367, 0.6354], ["Se", "8d", 0.2027, 0, 0]], "relaxed_in": "r²SCAN", "before_relaxation": {"source": "a calculated one from the Alexandria database", "space_group": "Cmce", "cell": {"a": 13.739, "b": 7.189, "c": 7.226}, "sites": [["Sc", "4a", 0, 0, 0], ["Sc", "16g", 0.134, 0.1648, 0.337], ["Ge", "8f", 0, 0.1365, 0.635], ["Se", "8d", 0.2018, 0, 0]]}}, "values": {"formation_energy_eV_per_atom": -1.277, "energy_above_hull_meV_per_atom": 75, "cohesive_energy_eV_per_atom": 4.94, "band_gap_eV": 0.0, "states_at_fermi_level_per_eV_per_atom": 0.59, "unenhanced_sommerfeld_coefficient_mJ_per_K2_per_mol_of_atoms": 1.38, "density_g_per_cm3": 4.93, "volume_Å3_per_atom": 19.78, "magnetic_order": "ferromagnetic", "kind_of_order_is_decided_in_this_method": true, "net_moment_μB_per_formula_unit": 2.37, "dimensions_of_bonding": 3, "is_polar": false, "nearest_neighbours_Å": {"Sc–Ge": 2.73, "Sc–Se": 2.76}, "neighbours": {"Sc1": "2 Se at 2.76 Å, 4 Ge (2 at 2.80 and 2 at 2.81 Å) and 8 Sc (4 at 3.25 and 4 at 3.26 Å)", "Sc2": "3 Ge (1 at 2.73, 1 at 2.83 and 1 at 2.84 Å), 3 Se (1 at 2.80, 1 at 2.86 and 1 at 2.87 Å) and 4 Sc at 3.25 to 3.42 Å", "Ge": "8 Sc at 2.73 to 2.84 Å and 1 Ge at 2.78 Å", "Se": "7 Sc at 2.76 to 2.87 Å"}, "lowest_mixture_of_other_formulas": [{"formula": "Sc5Ge3", "space_group": "P6_3/mcm", "share_of_atoms": 0.444, "formation_energy_eV_per_atom": -0.919, "structure_is_from": "the Materials Project"}, {"formula": "Sc4GeSe3", "space_group": "I4/mmm", "share_of_atoms": 0.444, "formation_energy_eV_per_atom": -1.664, "structure_is_from": "Alexandria"}, {"formula": "ScSe", "space_group": "P6_3/mmc", "share_of_atoms": 0.111, "formation_energy_eV_per_atom": -1.836, "structure_is_by_analogy": true}], "energy_above_that_mixture_meV_per_atom": 75}, "notes_on_the_results": {"notes": ["Through its 2 Se, Sc1 shares corners with 12 Sc (Sc–Se–Sc 71 to 143°). Through its 3 Se, Sc2 shares edges with 2 Sc, and corners with 14 Sc (Sc–Se–Sc 71 to 143°). That count leaves out Ge.", "The ScSe in the mixture lies 33 meV per atom below a measured form, which is in space group Fm-3m (COD 1537916).", "DFT often gives a metal weak moments that the real one lacks, so this one's may not be real."]}, "run_times": {"relaxation_and_ground_state": ["The learned potential PET-MAD, first guess at the structure, which DFT may not use (18 atoms): 11 s on 4 vCPUs (AMD EPYC).", "r²SCAN single point, 2 runs (18 atoms): 17 s (96 k-points, light settings) and 24 s (36 k-points, spin-polarised) on 4 vCPUs (AMD EPYC).", "r²SCAN single point, 14 runs (spin-polarised): from 13 s (18 atoms, 96 k-points, light settings) to 65 s (36 atoms, 128 k-points) on 16 vCPUs (AMD EPYC), summing to 6.4 min.", "r²SCAN relaxation, 3 runs (spin-polarised): from 35 s (18 atoms, 120 k-points, 5 steps) to 45 s (36 atoms, 75 k-points, 4 steps) on 16 vCPUs (AMD EPYC), summing to 2.0 min.", "r²SCAN single point (18 atoms, 96 k-points, spin-polarised, light settings): 73 s on 16 vCPUs (AMD EPYC).", "r²SCAN single point with band energies (18 atoms, 256 k-points, bands at 127 k-points, spin-polarised): 44 s on 16 vCPUs (AMD EPYC).", "Together these used 2.8 vCPU-hours."]}}